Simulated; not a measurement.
{"pair": "Cu–Ru", "atomic_numbers": [29, 44], "series": ["Short-range repulsion between Cu and another atom", "Short-range repulsion between Ru and another atom"], "about": "The energy of two neutral atoms as they're pushed together, over that of the separate atoms in the same method. It sets how an ion scatters and slows in plasma etching, sputtering and implantation. Each value is that of the lowest electronic state found with the nuclei at rest. A real collision can be too fast to stay in that state, and can eject electrons, and in a solid the neighbours change the last few eV.", "method": "All-electron calculations in PySCF, spin-unrestricted, with scalar relativity (spin-free X2C), Gaussian nuclei, density fitting and no spin–orbit coupling. The basis is Dyall's uncontracted all-electron triple-zeta one, to which we added even-tempered diffuse functions, and d and f functions in its gaps. It has no counterpoise correction. Of the functionals, r²SCAN is the main one, and only ωB97M-V has a term for dispersion.", "search": "At each distance r²SCAN searched the spins and the numbers of filled σ, π, δ and φ orbitals, in the like double-zeta basis, with real orbitals and the symmetry C2v. It moved one electron at a time, tried the neighbouring distances' configurations and orbitals, and tried opposite spins on the two atoms. The other methods ranked up to twelve of its configurations within 2 eV of its lowest, in that basis. Its own lowest few and each of theirs were then run in the triple-zeta basis, where each method gives its lowest. They all start from r²SCAN's orbitals, so they can miss a state that it puts higher or lacks, as where Hartree–Fock would part the two spins further, or slide into another of the same symmetry. No solution's stability was tested, so one may be a saddle point, and too high. For each free atom, up to eight within 2 eV were run in every method. A d-block atom was also run from every high-spin filling of its s and d orbitals, and of their hybrids. Under about 100 eV, Hartree–Fock then made a like search of its own for the pair, and gives the lower of its two results. MP2 and CCSD(T) weren't run on that search's states.", "correlated_methods": "CCSD(T) is unrestricted MP2 in the triple-zeta basis, plus the difference between CCSD(T) and MP2 in the double-zeta one, without its highest empty orbitals. For the pair it's the lowest over the configurations that are lowest in r²SCAN, ωB97M-V or MP2. A run with an amplitude over 0.6 has broken down, and isn't counted, for the pair or for an atom. CCSD(T) also needs the same Hartree–Fock determinant in both bases. So under 100 eV it isn't given where a jump in the difference between their MP2 correlation energies suggests otherwise, as at about 0.2% of points. MP2 and CCSD(T) correlate the outer 35 of the 73 electrons, and are given only at distances where a gap still lies between those and the rest. In MP2 tests of four heavy pairs that freeze shallow shells, that raised the repulsion by up to 4% at 20 to 110 eV, and by up to 16% at a few eV.", "formulas": "ZBL, Kr–C and Molière aren't calculations of this pair. They're the general screened Coulomb formulas that simulators of sputtering and implantation use, with the last two on Firsov's screening length, as in SDTrimSP's manual (Mutzke et al., report IPP 2019-02).", "numerical_checks": "A sample of 89 pairs was searched again, about twice as widely. Atoms with open d shells are the hardest to search, and there is one such atom in 39 of those pairs, and two in 14. Of the sample's 1845 distances, the second search was over 0.05 eV lower at 5 (at worst by 0.08 eV, for Mg–La at 2.2 Å, or 4% of its energy of 2.11 eV), and the first at 4 (at worst by 0.12 eV, for Br–Zr at 2 Å, or 7.1% of its energy of -1.67 eV). At 24 test geometries of 12 pairs, a much finer grid, exact integrals on the same density, and dropping fewer nearly dependent functions each moved r²SCAN's repulsion by at most 0.004 eV, and at most 0.7%.", "lab_check": "This sort of pair hasn't been checked against measurements, which we have only for pairs of noble gases. Pairs of noble gases missed our check against 26 curves of 14 pairs, which were fitted to the scattering of fast beams between 1954 and 1974, and mostly come from one review (Leonas, Sov. Phys. Usp. 15, 266 (1973)). At the middles of those curves, from 0.4 to 78 eV, r²SCAN's closest approach is off by a mean 5.4% (the mark was 5%, the signed mean is +3.7% and the worst 13%), CCSD(T)'s by 5.4% and the ZBL formula's by 9.7%. In its changes between pairs, of a mean 0.61 Å, r²SCAN is off by 21% (the mark was a third), with the right sign in 219 of the 222 over 0.1 Å.", "doubts": ["Some of these results are doubtful; see the notes after them."], "free_atoms_in_r²SCAN": {"Cu": {"spin": 1, "highest_filled_level_eV": -4.91}, "Ru": {"spin": 4, "highest_filled_level_eV": -4.29}}, "energies_eV": [{"distance_Å": 0.3, "r²SCAN": 8116.7, "LDA": 8097.8, "PBE0": 8112.1, "ωB97M-V": 8116.4, "Hartree–Fock": 8121.6, "MP2": 8122.1, "CCSD(T)": 8121.1, "ZBL": 8251.9, "Kr–C": 8044.6, "Molière": 8421.4}, {"distance_Å": 0.35, "r²SCAN": 5455.0, "LDA": 5440.0, "PBE0": 5452.1, "ωB97M-V": 5455.3, "Hartree–Fock": 5460.3, "MP2": 5460.0, "CCSD(T)": 5459.0, "ZBL": 5558.7, "Kr–C": 5430.8, "Molière": 5930.7}, {"distance_Å": 0.4, "r²SCAN": 3775.1, "LDA": 3762.4, "PBE0": 3772.4, "ωB97M-V": 3775.1, "Hartree–Fock": 3778.0, "MP2": 3779.5, "CCSD(T)": 3777.9, "ZBL": 3873.6, "Kr–C": 3783.2, "Molière": 4310.3}, {"distance_Å": 0.45, "r²SCAN": 2698.7, "LDA": 2688.2, "PBE0": 2696.7, "ωB97M-V": 2699.1, "Hartree–Fock": 2701.6, "MP2": 2702.9, "CCSD(T)": 2701.3, "ZBL": 2773.9, "Kr–C": 2702.9, "Molière": 3204.1}, {"distance_Å": 0.5, "r²SCAN": 1983.2, "LDA": 1974.6, "PBE0": 1982.3, "ωB97M-V": 1984.2, "Hartree–Fock": 1988.2, "MP2": 1987.4, "CCSD(T)": 1986.8, "ZBL": 2031.0, "Kr–C": 1972.0, "Molière": 2421.8}, {"distance_Å": 0.6, "r²SCAN": 1043.1, "LDA": 1037.4, "PBE0": 1042.3, "ωB97M-V": 1043.5, "Hartree–Fock": 1043.7, "MP2": 1044.9, "CCSD(T)": 1043.8, "ZBL": 1147.0, "Kr–C": 1104.2, "Molière": 1433.0}, {"distance_Å": 0.7, "r²SCAN": 567.5, "LDA": 563.5, "PBE0": 567.2, "ωB97M-V": 568.0, "Hartree–Fock": 567.8, "MP2": 568.7, "CCSD(T)": 567.8, "ZBL": 682.6, "Kr–C": 651.5, "Molière": 875.7}, {"distance_Å": 0.8, "r²SCAN": 327.4, "LDA": 324.2, "PBE0": 327.3, "ωB97M-V": 327.8, "Hartree–Fock": 328.2, "MP2": 328.2, "CCSD(T)": 327.7, "ZBL": 422.3, "Kr–C": 399.6, "Molière": 547.1}, {"distance_Å": 0.9, "r²SCAN": 197.3, "LDA": 194.5, "PBE0": 197.4, "ωB97M-V": 197.8, "Hartree–Fock": 199.2, "MP2": 197.9, "CCSD(T)": 197.8, "ZBL": 269.3, "Kr–C": 252.4, "Molière": 347.5}, {"distance_Å": 1.0, "r²SCAN": 121.4, "LDA": 118.7, "PBE0": 121.7, "ωB97M-V": 121.9, "Hartree–Fock": 124.8, "MP2": 121.8, "CCSD(T)": 122.0, "ZBL": 176.0, "Kr–C": 162.9, "Molière": 223.4}, {"distance_Å": 1.1, "r²SCAN": 74.95, "LDA": 72.39, "PBE0": 75.48, "ωB97M-V": 75.54, "Hartree–Fock": 79.61, "MP2": 75.38, "CCSD(T)": 75.78, "ZBL": 117.6, "Kr–C": 107.0, "Molière": 145.2}, {"distance_Å": 1.2, "r²SCAN": 46.18, "LDA": 43.75, "PBE0": 46.81, "ωB97M-V": 46.8, "Hartree–Fock": 51.55, "MP2": 46.14, "CCSD(T)": 46.96, "ZBL": 80.03, "Kr–C": 71.13, "Molière": 95.09}, {"distance_Å": 1.3, "r²SCAN": 28.38, "LDA": 26.09, "PBE0": 29.08, "ωB97M-V": 29.0, "Hartree–Fock": 34.04, "MP2": 27.79, "CCSD(T)": 28.99, "ZBL": 55.42, "Kr–C": 47.78, "Molière": 62.73}, {"distance_Å": 1.4, "r²SCAN": 17.35, "LDA": 15.2, "PBE0": 18.11, "ωB97M-V": 17.98, "Hartree–Fock": 23.1, "MP2": 16.91, "CCSD(T)": 17.92, "ZBL": 38.99, "Kr–C": 32.36, "Molière": 41.63}, {"distance_Å": 1.5, "r²SCAN": 10.37, "LDA": 8.45, "PBE0": 11.25, "ωB97M-V": 11.1, "Hartree–Fock": 15.41, "MP2": 10.49, "CCSD(T)": 11.13, "ZBL": 27.82, "Kr–C": 22.06, "Molière": 27.76}, {"distance_Å": 1.6, "r²SCAN": 5.616, "LDA": 4.161, "PBE0": 6.485, "ωB97M-V": 6.506, "Hartree–Fock": 10.29, "MP2": 6.047, "CCSD(T)": 6.387, "ZBL": 20.12, "Kr–C": 15.12, "Molière": 18.6}, {"distance_Å": 1.8, "r²SCAN": 0.583, "LDA": -0.656, "PBE0": 1.344, "ωB97M-V": 1.302, "Hartree–Fock": 4.572, "MP2": 1.214, "CCSD(T)": 1.254, "ZBL": 10.9, "Kr–C": 7.193, "Molière": 8.445}, {"distance_Å": 2.0, "r²SCAN": -1.359, "LDA": -2.412, "PBE0": -0.734, "ωB97M-V": -0.841, "Hartree–Fock": 1.872, "MP2": -0.818, "CCSD(T)": -0.822, "ZBL": 6.138, "Kr–C": 3.47, "Molière": 3.881}, {"distance_Å": 2.2, "r²SCAN": -1.967, "LDA": -2.858, "PBE0": -1.491, "ωB97M-V": -1.658, "Hartree–Fock": 0.623, "MP2": -1.585, "CCSD(T)": -1.6, "ZBL": 3.567, "Kr–C": 1.692, "Molière": 1.802}], "closest_approach": {"about": "The turning point of a head-on collision with that energy in the centre-of-mass frame, by interpolating each method's energies.", "values": [{"energy_eV": 1, "distance_Å": {"r²SCAN": 1.773, "LDA": 1.708, "PBE0": 1.823, "ωB97M-V": 1.82, "Hartree–Fock": 2.119, "MP2": 1.815, "CCSD(T)": 1.817, "ZBL": 2.704, "Kr–C": 2.348, "Molière": 2.355}, "formulas'_errors_in_%_of_r²SCAN's_distance": {"ZBL": 52.5, "Kr–C": 32.4, "Molière": 32.8}, "of_the_methods_but_Hartree–Fock": {"spread_in_%_of_r²SCAN's_distance": 6.5, "against_ZBL": "all stop the atoms closer together"}}, {"energy_eV": 3, "distance_Å": {"r²SCAN": 1.681, "LDA": 1.635, "PBE0": 1.714, "ωB97M-V": 1.714, "Hartree–Fock": 1.898, "MP2": 1.705, "CCSD(T)": 1.71, "ZBL": 2.266, "Kr–C": 2.04, "Molière": 2.067}, "formulas'_errors_in_%_of_r²SCAN's_distance": {"ZBL": 34.8, "Kr–C": 21.4, "Molière": 22.9}, "of_the_methods_but_Hartree–Fock": {"spread_in_%_of_r²SCAN's_distance": 4.7, "against_ZBL": "all stop the atoms closer together"}}, {"energy_eV": 10, "distance_Å": {"r²SCAN": 1.507, "LDA": 1.473, "PBE0": 1.523, "ωB97M-V": 1.521, "Hartree–Fock": 1.607, "MP2": 1.509, "CCSD(T)": 1.521, "ZBL": 1.829, "Kr–C": 1.711, "Molière": 1.757}, "formulas'_errors_in_%_of_r²SCAN's_distance": {"ZBL": 21.4, "Kr–C": 13.6, "Molière": 16.6}, "of_the_methods_but_Hartree–Fock": {"spread_in_%_of_r²SCAN's_distance": 3.3, "against_ZBL": "all stop the atoms closer together"}}, {"energy_eV": 30, "distance_Å": {"r²SCAN": 1.289, "LDA": 1.273, "PBE0": 1.293, "ωB97M-V": 1.293, "Hartree–Fock": 1.332, "MP2": 1.285, "CCSD(T)": 1.293, "ZBL": 1.477, "Kr–C": 1.42, "Molière": 1.481}, "formulas'_errors_in_%_of_r²SCAN's_distance": {"ZBL": 14.6, "Kr–C": 10.2, "Molière": 14.9}, "of_the_methods_but_Hartree–Fock": {"spread_in_%_of_r²SCAN's_distance": 1.6, "against_ZBL": "all stop the atoms closer together"}}, {"energy_eV": 100, "distance_Å": {"r²SCAN": 1.04, "LDA": 1.035, "PBE0": 1.041, "ωB97M-V": 1.041, "Hartree–Fock": 1.049, "MP2": 1.041, "CCSD(T)": 1.042, "ZBL": 1.142, "Kr–C": 1.116, "Molière": 1.188}, "formulas'_errors_in_%_of_r²SCAN's_distance": {"ZBL": 9.7, "Kr–C": 7.3, "Molière": 14.2}, "of_the_methods_but_Hartree–Fock": {"spread_in_%_of_r²SCAN's_distance": 0.7, "against_ZBL": "all stop the atoms closer together"}}, {"energy_eV": 300, "distance_Å": {"r²SCAN": 0.817, "LDA": 0.815, "PBE0": 0.817, "ωB97M-V": 0.817, "Hartree–Fock": 0.817, "MP2": 0.817, "CCSD(T)": 0.817, "ZBL": 0.875, "Kr–C": 0.862, "Molière": 0.933}, "formulas'_errors_in_%_of_r²SCAN's_distance": {"ZBL": 7.2, "Kr–C": 5.5, "Molière": 14.2}, "of_the_methods_but_Hartree–Fock": {"spread_in_%_of_r²SCAN's_distance": 0.3, "against_ZBL": "all stop the atoms closer together"}}, {"energy_eV": 1000, "distance_Å": {"r²SCAN": 0.607, "LDA": 0.606, "PBE0": 0.607, "ωB97M-V": 0.607, "Hartree–Fock": 0.607, "MP2": 0.607, "CCSD(T)": 0.607, "ZBL": 0.626, "Kr–C": 0.618, "Molière": 0.673}, "formulas'_errors_in_%_of_r²SCAN's_distance": {"ZBL": 3.1, "Kr–C": 1.9, "Molière": 10.8}, "of_the_methods_but_Hartree–Fock": {"spread_in_%_of_r²SCAN's_distance": 0.2, "against_ZBL": "all stop the atoms closer together"}}, {"energy_eV": 3000, "distance_Å": {"r²SCAN": 0.4337, "LDA": 0.4332, "PBE0": 0.4336, "ωB97M-V": 0.4338, "Hartree–Fock": 0.4339, "MP2": 0.434, "CCSD(T)": 0.4339, "ZBL": 0.4379, "Kr–C": 0.4341, "Molière": 0.4615}, "formulas'_errors_in_%_of_r²SCAN's_distance": {"ZBL": 1.0, "Kr–C": 0.1, "Molière": 6.4}, "of_the_methods_but_Hartree–Fock": {"spread_in_%_of_r²SCAN's_distance": 0.2, "against_ZBL": "all stop the atoms closer together"}}]}, "momentum_transfer_cross_section": {"about": "The classical scattering integral of 1 − cos θ over the impact area, at that energy in the centre-of-mass frame, by our own quadrature. A calculated curve counts only where it's positive, so the pair's attraction is left out. The nuclear stopping is the energy that the moving atom loses to one at rest, integrated over the impact area, and so is that area times half its loss in a head-on collision. It's for the elements' mean masses, and leaves out electronic stopping.", "values": [{"energy_eV": 100, "area_Å²": {"r²SCAN": 3.91, "LDA": 3.86, "PBE0": 3.92, "ωB97M-V": 3.92, "MP2": 3.91, "CCSD(T)": 3.92, "ZBL": 4.78, "Kr–C": 4.54, "Molière": 5.07}, "formulas'_errors_in_%_of_r²SCAN's_area": {"ZBL": 22.3, "Kr–C": 16.1, "Molière": 29.7}, "nuclear_stopping": {"Cu on Ru": {"energy_in_the_laboratory_eV": 163, "eV_Å²": {"r²SCAN": 302.0, "ZBL": 369.0}}, "Ru on Cu": {"energy_in_the_laboratory_eV": 259, "eV_Å²": {"r²SCAN": 480.0, "ZBL": 587.0}}}}, {"energy_eV": 300, "area_Å²": {"r²SCAN": 2.49, "LDA": 2.47, "PBE0": 2.49, "ωB97M-V": 2.49, "MP2": 2.49, "CCSD(T)": 2.49, "ZBL": 2.89, "Kr–C": 2.79, "Molière": 3.23}, "formulas'_errors_in_%_of_r²SCAN's_area": {"ZBL": 16.1, "Kr–C": 12.3, "Molière": 30.0}, "nuclear_stopping": {"Cu on Ru": {"energy_in_the_laboratory_eV": 489, "eV_Å²": {"r²SCAN": 576.0, "ZBL": 668.0}}, "Ru on Cu": {"energy_in_the_laboratory_eV": 777, "eV_Å²": {"r²SCAN": 916.0, "ZBL": 1060.0}}}}, {"energy_eV": 1000, "area_Å²": {"r²SCAN": 1.4, "LDA": 1.39, "PBE0": 1.39, "ωB97M-V": 1.4, "MP2": 1.4, "CCSD(T)": 1.4, "ZBL": 1.53, "Kr–C": 1.49, "Molière": 1.77}, "formulas'_errors_in_%_of_r²SCAN's_area": {"ZBL": 9.7, "Kr–C": 7.0, "Molière": 27.0}, "nuclear_stopping": {"Cu on Ru": {"energy_in_the_laboratory_eV": 1629, "eV_Å²": {"r²SCAN": 1080.0, "ZBL": 1180.0}}, "Ru on Cu": {"energy_in_the_laboratory_eV": 2591, "eV_Å²": {"r²SCAN": 1710.0, "ZBL": 1880.0}}}}, {"energy_eV": 3000, "area_Å²": {"r²SCAN": 0.765, "LDA": 0.763, "PBE0": 0.764, "ωB97M-V": 0.765, "MP2": 0.766, "CCSD(T)": 0.765, "ZBL": 0.785, "Kr–C": 0.77, "Molière": 0.895}, "formulas'_errors_in_%_of_r²SCAN's_area": {"ZBL": 2.6, "Kr–C": 0.6, "Molière": 17.1}, "nuclear_stopping": {"Cu on Ru": {"energy_in_the_laboratory_eV": 4886, "eV_Å²": {"r²SCAN": 1770.0, "ZBL": 1820.0}}, "Ru on Cu": {"energy_in_the_laboratory_eV": 7772, "eV_Å²": {"r²SCAN": 2820.0, "ZBL": 2890.0}}}}]}, "electronic_states": {"about": "In r²SCAN. The screening is the energy as a share of the bare nuclei's repulsion. The spin is the excess of electrons with one spin over those with the other, or 2S. Where S² is well over S(S + 1), the determinant mixes several spin states, and its spin needn't be the true ground state's. Other methods' spins are given where their lowest configuration's differs. A dipole is positive if the second atom's end is. The next configuration's energy is over the lowest's, and is given only where one that was run lies within 1 eV. It has to differ in its numbers of σ, π, δ or φ electrons, or of doubly filled orbitals.", "values": [{"distance_Å": 0.3, "screening": 0.133, "electrons": "29 σ, 32 π, 12 δ", "spin": 1, "S²": 0.76, "highest_filled_level_eV": -4.32, "dipole_D": 0.24, "starts_tried": 5}, {"distance_Å": 0.35, "screening": 0.104, "electrons": "29 σ, 32 π, 12 δ", "spin": 1, "S²": 0.76, "highest_filled_level_eV": -4.77, "dipole_D": 1.61, "starts_tried": 7}, {"distance_Å": 0.4, "screening": 0.0822, "electrons": "29 σ, 32 π, 12 δ", "spin": 1, "S²": 0.76, "highest_filled_level_eV": -5.12, "dipole_D": 2.24, "starts_tried": 10}, {"distance_Å": 0.45, "screening": 0.0661, "electrons": "29 σ, 32 π, 12 δ", "spin": 1, "S²": 0.76, "highest_filled_level_eV": -5.02, "dipole_D": 2.34, "starts_tried": 11}, {"distance_Å": 0.5, "screening": 0.054, "electrons": "29 σ, 32 π, 12 δ", "spin": 1, "S²": 0.76, "highest_filled_level_eV": -4.54, "dipole_D": 4.91, "starts_tried": 16}, {"distance_Å": 0.6, "screening": 0.0341, "electrons": "30 σ, 31 π, 12 δ", "spin": 1, "S²": 0.76, "highest_filled_level_eV": -3.91, "dipole_D": 3.7, "spin_in_other_methods": {"Hartree–Fock": 3}, "next_configuration_eV": 0.19, "starts_tried": 17}, {"distance_Å": 0.7, "screening": 0.0216, "electrons": "30 σ, 31 π, 12 δ", "spin": 1, "S²": 0.76, "highest_filled_level_eV": -3.88, "dipole_D": 3.94, "spin_in_other_methods": {"Hartree–Fock": 3}, "next_configuration_eV": 0.18, "starts_tried": 19}, {"distance_Å": 0.8, "screening": 0.0143, "electrons": "30 σ, 31 π, 12 δ", "spin": 1, "S²": 0.76, "highest_filled_level_eV": -3.92, "dipole_D": 4.15, "spin_in_other_methods": {"Hartree–Fock": 3}, "next_configuration_eV": 0.12, "starts_tried": 17}, {"distance_Å": 0.9, "screening": 0.00966, "electrons": "30 σ, 31 π, 12 δ", "spin": 1, "S²": 0.77, "highest_filled_level_eV": -3.95, "dipole_D": 4.09, "spin_in_other_methods": {"Hartree–Fock": 3}, "next_configuration_eV": 0.14, "starts_tried": 17}, {"distance_Å": 1.0, "screening": 0.00661, "electrons": "30 σ, 31 π, 12 δ", "spin": 1, "S²": 0.78, "highest_filled_level_eV": -3.97, "dipole_D": 3.83, "spin_in_other_methods": {"Hartree–Fock": 3, "MP2": 3}, "next_configuration_eV": 0.3, "starts_tried": 17}, {"distance_Å": 1.1, "screening": 0.00449, "electrons": "30 σ, 31 π, 12 δ", "spin": 1, "S²": 0.77, "highest_filled_level_eV": -3.99, "dipole_D": 3.48, "spin_in_other_methods": {"Hartree–Fock": 3}, "next_configuration_eV": 0.51, "starts_tried": 14}, {"distance_Å": 1.2, "screening": 0.00302, "electrons": "30 σ, 31 π, 12 δ", "spin": 1, "S²": 0.76, "highest_filled_level_eV": -4.03, "dipole_D": 3.09, "next_configuration_eV": 0.7, "starts_tried": 14}, {"distance_Å": 1.3, "screening": 0.00201, "electrons": "30 σ, 31 π, 12 δ", "spin": 1, "S²": 0.76, "highest_filled_level_eV": -4.09, "dipole_D": 2.68, "next_configuration_eV": 0.78, "starts_tried": 15}, {"distance_Å": 1.4, "screening": 0.00132, "electrons": "30 σ, 31 π, 12 δ", "spin": 1, "S²": 0.86, "highest_filled_level_eV": -4.16, "dipole_D": 2.27, "next_configuration_eV": 0.34, "starts_tried": 20}, {"distance_Å": 1.5, "screening": 0.000847, "electrons": "30 σ, 31 π, 12 δ", "spin": 1, "S²": 1.28, "highest_filled_level_eV": -4.18, "dipole_D": 1.82, "spin_in_other_methods": {"Hartree–Fock": 3}, "next_configuration_eV": 0.09, "starts_tried": 20}, {"distance_Å": 1.6, "screening": 0.000489, "electrons": "31 σ, 31 π, 11 δ", "spin": 3, "S²": 3.79, "highest_filled_level_eV": -3.97, "dipole_D": 1.32, "next_configuration_eV": 0.24, "starts_tried": 23}, {"distance_Å": 1.8, "screening": 5.71e-05, "electrons": "31 σ, 31 π, 11 δ", "spin": 3, "S²": 3.79, "highest_filled_level_eV": -3.96, "dipole_D": 1.01, "next_configuration_eV": 0.22, "starts_tried": 24}, {"distance_Å": 2.0, "screening": -0.000148, "electrons": "31 σ, 31 π, 11 δ", "spin": 3, "S²": 3.8, "highest_filled_level_eV": -4.0, "dipole_D": 0.82, "next_configuration_eV": 0.11, "starts_tried": 19}, {"distance_Å": 2.2, "screening": -0.000236, "electrons": "31 σ, 31 π, 11 δ", "spin": 3, "S²": 3.8, "highest_filled_level_eV": -4.06, "dipole_D": 0.78, "next_configuration_eV": 0.08, "starts_tried": 19}]}, "convergence_with_the_basis": [{"distance_Å": 0.45, "r²SCAN_eV": {"double_zeta": 2744.4, "triple_zeta": 2698.7, "quadruple_zeta": 2693.3}, "triple_over_quadruple_in_%": 0.2}, {"distance_Å": 0.8, "r²SCAN_eV": {"double_zeta": 331.7, "triple_zeta": 327.4, "quadruple_zeta": 326.6}, "triple_over_quadruple_in_%": 0.2}, {"distance_Å": 1.3, "r²SCAN_eV": {"double_zeta": 29.0, "triple_zeta": 28.38, "quadruple_zeta": 28.25}, "triple_over_quadruple_in_%": 0.4}, {"distance_Å": 1.6, "r²SCAN_eV": {"double_zeta": 5.758, "triple_zeta": 5.616, "quadruple_zeta": 5.601}, "triple_over_quadruple_in_%": 0.3}], "against_VASP": {"about": "How close VASP's PAW files can come. These are other runs than those above: r²SCAN without spin and with Fermi smearing of 0.3 eV, for the pair and its atoms, so that both codes treat spin and occupations alike. The values are free energies. VASP had its PBE-made files, a cubic box of 11 Å and the stated cutoff. Its error is against PySCF with all electrons, and includes those of its frozen cores, its overlapping spheres, its cutoff and its box, and that of PySCF's basis. The box's reached 3.5% in tests with Cs, at 3 eV. VASP's error is given as a percentage only where the all-electron repulsion is over 3 eV. A null is a run that didn't converge or finish, as VASP's may not where its spheres overlap far.", "values": [{"distance_Å": 1.0, "all_electrons_eV": 119.7, "VASP_eV": {"Cu and Ru at 400 eV": 22.36, "Cu_pv and Ru_pv at 400 eV": 101.7, "Cu_sv_GW and Ru_sv_GW at 900 eV": 147.4}, "error_in_%": {"Cu and Ru at 400 eV": -81.3, "Cu_pv and Ru_pv at 400 eV": -15.0, "Cu_sv_GW and Ru_sv_GW at 900 eV": 23.2}}, {"distance_Å": 1.1, "all_electrons_eV": 73.28, "VASP_eV": {"Cu and Ru at 400 eV": 11.25, "Cu_pv and Ru_pv at 400 eV": 58.45, "Cu_sv_GW and Ru_sv_GW at 900 eV": 83.34}, "error_in_%": {"Cu and Ru at 400 eV": -84.6, "Cu_pv and Ru_pv at 400 eV": -20.2, "Cu_sv_GW and Ru_sv_GW at 900 eV": 13.7}}, {"distance_Å": 1.2, "all_electrons_eV": 44.51, "VASP_eV": {"Cu and Ru at 400 eV": 7.477, "Cu_pv and Ru_pv at 400 eV": 36.13, "Cu_sv_GW and Ru_sv_GW at 900 eV": 48.1}, "error_in_%": {"Cu and Ru at 400 eV": -83.2, "Cu_pv and Ru_pv at 400 eV": -18.8, "Cu_sv_GW and Ru_sv_GW at 900 eV": 8.1}}, {"distance_Å": 1.3, "all_electrons_eV": 26.7, "VASP_eV": {"Cu and Ru at 400 eV": 6.341, "Cu_pv and Ru_pv at 400 eV": 23.75, "Cu_sv_GW and Ru_sv_GW at 900 eV": 27.87}, "error_in_%": {"Cu and Ru at 400 eV": -76.3, "Cu_pv and Ru_pv at 400 eV": -11.1, "Cu_sv_GW and Ru_sv_GW at 900 eV": 4.4}}, {"distance_Å": 1.4, "all_electrons_eV": 15.64, "VASP_eV": {"Cu and Ru at 400 eV": 5.532, "Cu_pv and Ru_pv at 400 eV": 15.7, "Cu_sv_GW and Ru_sv_GW at 900 eV": 15.97}, "error_in_%": {"Cu and Ru at 400 eV": -64.6, "Cu_pv and Ru_pv at 400 eV": 0.3, "Cu_sv_GW and Ru_sv_GW at 900 eV": 2.1}}, {"distance_Å": 1.5, "all_electrons_eV": 8.688, "VASP_eV": {"Cu and Ru at 400 eV": 4.301, "Cu_pv and Ru_pv at 400 eV": 9.725, "Cu_sv_GW and Ru_sv_GW at 900 eV": 8.779}, "error_in_%": {"Cu and Ru at 400 eV": -50.5, "Cu_pv and Ru_pv at 400 eV": 11.9, "Cu_sv_GW and Ru_sv_GW at 900 eV": 1.0}}, {"distance_Å": 1.6, "all_electrons_eV": 4.248, "VASP_eV": {"Cu and Ru at 400 eV": 2.649, "Cu_pv and Ru_pv at 400 eV": 5.152, "Cu_sv_GW and Ru_sv_GW at 900 eV": 4.28}, "error_in_%": {"Cu and Ru at 400 eV": -37.6, "Cu_pv and Ru_pv at 400 eV": 21.3, "Cu_sv_GW and Ru_sv_GW at 900 eV": 0.8}}, {"distance_Å": 1.8, "all_electrons_eV": -0.414, "VASP_eV": {"Cu and Ru at 400 eV": -0.527, "Cu_pv and Ru_pv at 400 eV": -0.21, "Cu_sv_GW and Ru_sv_GW at 900 eV": -0.415}}, {"distance_Å": 2.0, "all_electrons_eV": -2.173, "VASP_eV": {"Cu and Ru at 400 eV": -2.174, "Cu_pv and Ru_pv at 400 eV": -2.148, "Cu_sv_GW and Ru_sv_GW at 900 eV": -2.181}}, {"distance_Å": 2.2, "all_electrons_eV": -2.637, "VASP_eV": {"Cu and Ru at 400 eV": -2.63, "Cu_pv and Ru_pv at 400 eV": -2.634, "Cu_sv_GW and Ru_sv_GW at 900 eV": -2.643}}]}, "notes_on_the_results": {"doubts": ["At 1, 1.1, 1.2, 1.5 Å a coupled-cluster amplitude is over 0.25, so one determinant describes the pair poorly, and MP2 and CCSD(T) are less sure there."]}, "run_times": ["a free atom's levels in PySCF, in r²SCAN and then Hartree–Fock, to choose its frozen core, 2 runs (1 atoms): 3 to 31 s each on 16 vCPUs (AMD EPYC).", "all-electron runs of a free atom in PySCF: a search of its configurations in r²SCAN, and then LDA, PBE0, ωB97M-V, Hartree–Fock, MP2 and CCSD(T), 2 runs (1 atoms): 32 to 129 s each on 16 vCPUs (AMD EPYC).", "all-electron runs of the pair at each distance in PySCF: a search of its configurations in r²SCAN, and then LDA, PBE0, ωB97M-V, Hartree–Fock, MP2 and CCSD(T) (2 atoms): 8,059 s on 32 vCPUs (AMD EPYC).", "a search of the pair's configurations, in all-electron Hartree–Fock in PySCF (2 atoms): 3,975 s on 16 vCPUs (AMD EPYC).", "all-electron runs of a free atom in PySCF, from each high-spin filling of its s and d orbitals: r²SCAN, LDA, PBE0, ωB97M-V, Hartree–Fock, MP2 and CCSD(T), 2 runs (1 atoms): 25 to 512 s each on 16 vCPUs (AMD EPYC, Intel Xeon).", "all-electron r²SCAN single points without spin in PySCF, of the pair and its atoms (2 atoms): 258 s on 16 vCPUs (AMD EPYC)."]}